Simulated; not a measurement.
{"material": "amorphous Al₆₅Si₃₅ oxynitride with 25% N", "family": "silicate glasses and oxynitrides", "design": {"base": "Si", "second": "Al", "second_percent": 65, "third": null, "third_percent": 0, "fourth": null, "fourth_percent": 0, "nitrogen": 25}, "nominal_atomic_percent": {"Al": 26.12, "N": 14.96, "O": 44.87, "Si": 14.06}, "method": "One cell of this glass, which learned potentials quenched from the melt and DFT then relaxed. One cell's values scatter about the glass's. Springs kept the hot anions from pairing. So fast a quench leaves more disorder than a real glass has, and the composition may really crystallise or unmix. VASP then calculated the cells in r²SCAN+rVV10 at one k-point, without spin. A cell counts as relaxed if no force is over 0.15 eV/Å. A learned potential proposes how the ions follow a strain or a field, and directions in which it slides are pinned. That can leave one cell's modulus a fifth too high. The moduli are Voigt's averages, an upper bound. Neighbours are counted within 1.32 times the cation's usual distance to its three nearest anions, and their means are over the cations. The mean bond length averages each kind of bond's median. The formation energy is from the elements' crystals and molecules, whose runs had their own cutoff and k-meshes, with no correction. The electrons' responses are plain r²SCAN's. The spectrum is of independent electrons on a finer mesh, with the empty bands raised by HSE06's shift. Tauc's line is fitted where α is 30,000 to 200,000 per cm, and no gap is given where it ends well below the cells' lowest transitions. The index is at 633 nm, from ε∞ in a finite field, with that spectrum's dispersion.", "check_against_measurements": {"summary": "Against measurements on dense films and bulk glasses of oxides and oxynitrides, this method's mean error, and its root-mean-square error in a change, were: density 1% low and 5% (45 cases); Young's modulus 18% low and 21% (29 cases); index 1% high and 3% (34 cases); dielectric constant κ 3% low and 37% (76 cases); Tauc gap 13% low and 23% (31 cases, and 1 with no value). Over amorphous materials of all sorts, they were 1% high and 2% for 50 bond lengths, and 1% high and 13% for 53 coordination numbers. No formation energy or thermal conductivity was compared.", "properties": {"density": {"bar": "met", "least_change_taken_as_resolved": "12%"}, "Young's modulus": {"bar": "missed, with an error in a change of 21% (23% among films), against a bar of 11% and 64% for predicting no change", "least_change_taken_as_resolved": "26%"}, "refractive index": {"bar": "missed, with an error in a change of 4.1% among films, against a bar of 3.5% and 19% for predicting no change", "least_change_taken_as_resolved": "7%"}, "dielectric constant κ": {"bar": "missed, with an error in a change of 37% (45% among films), against a bar of 15% and 90% for predicting no change", "least_change_taken_as_resolved": "45%"}, "Tauc gap": {"bar": "missed, with an error in a change of 23%, against a bar of 9% and 39% for predicting no change", "least_change_taken_as_resolved": "26%"}, "mean bond length": {"bar": "missed, with an error in a change of 2.7% among films, against a bar of 2% and 22% for predicting no change", "least_change_taken_as_resolved": "4%"}, "mean coordination number": {"bar": "missed, with an error in a change of 13% (15% among films), against a bar of 10% and 69% for predicting no change", "least_change_taken_as_resolved": "17%"}}}, "atoms_in_the_cell": {"Al": 25, "N": 15, "O": 43, "Si": 14}, "density_g_per_cm3": 2.946, "youngs_modulus_gpa": 153.662, "mean_coordination": 4.205, "mean_bond_length_angstrom": 1.784, "formation_energy_ev_per_atom": -2.574, "static_dielectric_constant": 7.799, "refractive_index": 1.732, "tauc_gap_ev": 5.44, "bulk_modulus_gpa": 112.821, "shear_modulus_gpa": 60.354, "electronic_dielectric_constant": 2.945, "hse06_gap_between_levels_at_gamma_ev": 4.905, "failures": [], "structure_from_the_learned_potential": {"cubic_cell_side_angstrom": 10.353, "positions_angstrom": {"Al": [[0.346, 5.697, 2.907], [6.794, 3.049, 5.091], [7.447, 7.603, 10.038], [3.975, 2.294, 4.318], [7.488, 10.174, 8.523], [4.952, 0.728, 6.939], [10.221, 9.101, 9.091], [9.682, 3.189, 10.035], [2.818, 10.293, 8.744], [8.728, 9.891, 4.084], [5.63, 4.752, 9.041], [3.101, 5.122, 8.09], [8.665, 10.05, 1.09], [9.936, 3.104, 5.803], [8.25, 5.58, 8.354], [1.766, 8.113, 6.836], [1.051, 1.194, 4.352], [4.944, 9.075, 9.877], [3.698, 0.836, 1.553], [0.667, 8.388, 4.387], [8.827, 8.263, 6.632], [7.306, 6.148, 5.019], [5.385, 3.391, 1.4], [6.189, 1.533, 9.999], [4.884, 5.687, 5.842]], "N": [[8.222, 2.657, 6.131], [5.192, 7.791, 1.031], [7.753, 9.196, 5.494], [9.609, 6.282, 1.592], [8.395, 0.599, 2.655], [3.811, 9.845, 2.77], [4.858, 9.76, 5.56], [9.241, 7.431, 9.329], [3.907, 5.828, 9.814], [10.333, 10.044, 0.294], [8.349, 6.36, 6.611], [6.484, 1.328, 8.027], [2.479, 6.802, 7.804], [1.28, 1.393, 2.343], [0.176, 7.603, 6.027]], "O": [[2.569, 0.671, 0.074], [7.66, 0.388, 10.181], [6.839, 2.389, 1.136], [3.165, 8.585, 9.861], [9.724, 5.56, 4.364], [7.501, 6.598, 3.361], [4.216, 7.647, 3.644], [5.663, 5.071, 1.446], [5.37, 2.038, 5.376], [7.952, 8.346, 1.261], [4.742, 4.992, 7.45], [7.291, 3.068, 3.45], [4.271, 2.405, 2.466], [9.592, 4.91, 9.56], [10.293, 2.652, 4.063], [0.101, 10.114, 4.616], [7.159, 4.078, 8.17], [2.324, 8.815, 5.186], [5.906, 7.201, 5.57], [1.342, 6.663, 10.282], [8.992, 9.564, 7.863], [4.474, 9.915, 8.321], [6.233, 4.745, 5.171], [2.244, 3.664, 7.93], [0.923, 1.972, 6.201], [2.819, 0.909, 4.587], [3.029, 3.248, 5.42], [1.382, 9.399, 8.075], [6.875, 6.055, 9.439], [9.279, 2.971, 1.599], [1.139, 4.265, 2.398], [3.354, 5.854, 2.13], [0.075, 4.61, 6.595], [3.201, 1.311, 7.375], [1.512, 6.978, 3.487], [5.201, 3.175, 9.938], [6.285, 8.95, 3.405], [0.801, 2.417, 0.0], [9.483, 8.346, 3.329], [5.061, 0.358, 0.441], [8.876, 2.331, 8.796], [3.387, 5.738, 4.959], [6.553, 8.735, 9.054]], "Si": [[8.56, 7.313, 2.419], [7.695, 2.566, 7.714], [2.712, 7.083, 9.458], [4.963, 8.598, 2.514], [1.036, 0.949, 0.679], [7.94, 2.158, 2.332], [4.548, 6.162, 1.028], [9.919, 5.977, 5.929], [3.541, 9.757, 4.489], [2.362, 2.595, 6.748], [0.415, 2.858, 2.469], [10.103, 6.357, 10.329], [3.106, 6.492, 3.586], [6.17, 8.81, 5.066]]}}, "structure_relaxed_by_dft": {"cubic_cell_side_angstrom": 10.348, "positions_angstrom": {"Al": [[0.358, 5.693, 2.908], [6.789, 3.045, 5.089], [7.393, 7.593, 10.06], [3.969, 2.299, 4.316], [7.485, 10.165, 8.515], [4.947, 0.728, 6.933], [10.213, 9.083, 9.093], [9.677, 3.183, 10.037], [2.813, 10.29, 8.74], [8.718, 9.897, 4.091], [5.629, 4.741, 9.016], [3.102, 5.115, 8.089], [8.663, 10.046, 1.093], [9.93, 3.1, 5.807], [8.25, 5.607, 8.365], [1.775, 8.115, 6.828], [1.052, 1.197, 4.359], [4.94, 9.076, 9.861], [3.709, 0.832, 1.544], [0.664, 8.392, 4.384], [8.821, 8.261, 6.631], [7.304, 6.139, 5.019], [5.387, 3.393, 1.399], [6.195, 1.536, 9.992], [4.879, 5.685, 5.833]], "N": [[8.218, 2.639, 6.122], [5.217, 7.785, 1.014], [7.749, 9.195, 5.499], [9.607, 6.286, 1.599], [8.385, 0.604, 2.654], [3.814, 9.835, 2.758], [4.857, 9.758, 5.553], [9.202, 7.409, 9.324], [3.907, 5.82, 9.801], [10.335, 10.018, 0.31], [8.349, 6.357, 6.605], [6.483, 1.328, 8.023], [2.49, 6.798, 7.79], [1.275, 1.391, 2.349], [0.179, 7.603, 6.029]], "O": [[2.573, 0.666, 0.081], [7.656, 0.379, 10.178], [6.838, 2.389, 1.133], [3.17, 8.574, 9.857], [9.728, 5.56, 4.363], [7.498, 6.594, 3.365], [4.226, 7.64, 3.629], [5.646, 5.074, 1.487], [5.359, 2.045, 5.382], [7.953, 8.344, 1.261], [4.739, 4.984, 7.437], [7.283, 3.079, 3.444], [4.274, 2.402, 2.466], [9.579, 4.901, 9.574], [10.299, 2.664, 4.068], [0.097, 10.112, 4.619], [7.165, 4.086, 8.155], [2.327, 8.811, 5.179], [5.904, 7.194, 5.574], [1.33, 6.674, 10.262], [8.994, 9.556, 7.867], [4.467, 9.914, 8.311], [6.233, 4.738, 5.178], [2.248, 3.652, 7.945], [0.915, 1.962, 6.207], [2.82, 0.913, 4.577], [3.004, 3.251, 5.411], [1.38, 9.387, 8.08], [6.853, 6.041, 9.448], [9.279, 2.971, 1.595], [1.146, 4.265, 2.379], [3.329, 5.882, 2.103], [0.089, 4.606, 6.594], [3.194, 1.305, 7.365], [1.508, 6.984, 3.489], [5.212, 3.184, 9.931], [6.29, 8.946, 3.401], [0.797, 2.397, 10.335], [9.472, 8.352, 3.335], [5.067, 0.358, 0.434], [8.866, 2.328, 8.8], [3.389, 5.726, 4.938], [6.545, 8.73, 9.039]], "Si": [[8.556, 7.312, 2.423], [7.696, 2.567, 7.708], [2.712, 7.076, 9.445], [4.973, 8.593, 2.499], [1.037, 0.94, 0.686], [7.937, 2.163, 2.332], [4.545, 6.162, 1.018], [9.921, 5.975, 5.932], [3.544, 9.756, 4.481], [2.352, 2.595, 6.75], [0.42, 2.856, 2.471], [10.087, 6.355, 10.329], [3.105, 6.496, 3.573], [6.168, 8.805, 5.068]]}}, "run_times": ["melt and quench on the learned potential PET-MAD-S 1.6 (with VASP's single points, to correct its pressure), 6 runs (97 to 102 atoms): 2,917 to 7,733 s each on 4 vCPUs (AMD EPYC, Intel Xeon).", "r²SCAN+rVV10 relaxation in VASP, 6 runs (97 to 102 atoms): 268 to 480 s each on 16 vCPUs (AMD EPYC).", "r²SCAN response to a field in VASP, 4 runs (97 to 102 atoms): 329 to 1,133 s each on 16 vCPUs (AMD EPYC, Intel Xeon).", "r²SCAN+rVV10 force constants in VASP, 4 runs (97 to 102 atoms): 295 to 865 s each on 16 vCPUs (AMD EPYC, Intel Xeon).", "r²SCAN+rVV10 elastic constants in VASP, 6 runs (97 to 102 atoms): 482 to 789 s each on 16 vCPUs (AMD EPYC, Intel Xeon).", "HSE06 levels in VASP, 4 runs (97 to 102 atoms): 80 to 157 s each on 16 vCPUs (AMD EPYC, Intel Xeon).", "r²SCAN optical spectrum in VASP, 4 runs (97 to 102 atoms): 355 to 899 s each on 16 vCPUs (AMD EPYC)."]}